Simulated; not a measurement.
{"series": "Exchange of X in YX3 with NH3, in the gas", "what_changes": "the ligand X", "about": "These values are gathered from the members' own records, and the series may have further members that aren't given here. A pair of members is compared in the methods that have both. The methods disagree on it if two put it in opposite orders, each by more than any stated margin, and it's otherwise too close to tell if one is within that margin. Signs are counted likewise. A percentage is null where the mean size is within the margin. Agreement between methods doesn't show that they're right.", "quantities": [{"quantity": "the reaction's enthalpy at 298 K, in kJ/mol", "methods_and_checks": ["Single points, in Gaussian bases, on PBE0-D3(BJ) structures, with shared vibrational and spin–orbit terms. CCSD(T) is in a triple-zeta basis, with MP2's correction to quadruple zeta. A member may never have been made. The check that follows covers only the members that are marked as within it. On 30 measured exchange enthalpies (nearly all the mean, per ligand, of replacing all of a centre's halides, methyls or hydrides with HF or water), ωB97M-V is off by a mean of 5 kJ/mol (11%), and passes the marks that were set beforehand."], "members": [{"member": "YCp3 (X = Cp)", "ωB97M-V": 89.1, "PBE0-D3(BJ)": 86.1, "r²SCAN-D4": 83.1, "ωB97M(2)": 91.3, "CCSD(T)": 86.0}, {"member": "Y(MeCp)3 (X = MeCp, methylcyclopentadienyl)", "ωB97M-V": 83.1, "PBE0-D3(BJ)": 80.8, "r²SCAN-D4": 74.7, "ωB97M(2)": 85.1, "CCSD(T)": 80.2}, {"member": "Y(EtCp)3 (X = EtCp, ethylcyclopentadienyl)", "ωB97M-V": 89.2, "PBE0-D3(BJ)": 85.3, "r²SCAN-D4": 79.0, "ωB97M(2)": 90.7}, {"member": "YH3 (X = H)", "ωB97M-V": -111.5, "PBE0-D3(BJ)": -110.3, "r²SCAN-D4": -119.0, "ωB97M(2)": -114.7, "CCSD(T)": -115.5}, {"member": "YMe3 (X = Me)", "ωB97M-V": -125.9, "PBE0-D3(BJ)": -120.9, "r²SCAN-D4": -123.7, "ωB97M(2)": -128.8, "CCSD(T)": -127.7}, {"member": "YF3 (X = F)", "ωB97M-V": 127.0, "PBE0-D3(BJ)": 123.5, "r²SCAN-D4": 129.9, "ωB97M(2)": 127.3, "CCSD(T)": 120.6}, {"member": "YCl3 (X = Cl)", "ωB97M-V": 108.6, "PBE0-D3(BJ)": 109.9, "r²SCAN-D4": 110.6, "ωB97M(2)": 109.4, "CCSD(T)": 107.6}, {"member": "YBr3 (X = Br)", "ωB97M-V": 108.4, "PBE0-D3(BJ)": 112.0, "r²SCAN-D4": 111.2, "ωB97M(2)": 113.2, "CCSD(T)": 110.5}, {"member": "YI3 (X = I)", "ωB97M-V": 93.6, "PBE0-D3(BJ)": 100.4, "r²SCAN-D4": 97.4, "ωB97M(2)": 101.5, "CCSD(T)": 99.6}, {"member": "Y(NMe2)3 (X = NMe2, dimethylamido)", "ωB97M-V": -5.2, "PBE0-D3(BJ)": -1.8, "r²SCAN-D4": -1.9, "ωB97M(2)": -2.9, "CCSD(T)": -0.6}, {"member": "Y(NEtMe)3 (X = NEtMe, ethylmethylamido)", "ωB97M-V": -2.1, "PBE0-D3(BJ)": 0.8, "r²SCAN-D4": 2.7, "ωB97M(2)": -0.9, "CCSD(T)": 0.7}, {"member": "Y(NEt2)3 (X = NEt2, diethylamido)", "ωB97M-V": 9.5, "PBE0-D3(BJ)": 11.3, "r²SCAN-D4": 11.8, "ωB97M(2)": 9.4, "CCSD(T)": 12.0}, {"member": "Y(OMe)3 (X = OMe, methoxo)", "ωB97M-V": 78.3, "PBE0-D3(BJ)": 77.5, "r²SCAN-D4": 80.6, "ωB97M(2)": 80.2, "CCSD(T)": 78.7}, {"member": "Y(OEt)3 (X = OEt, ethoxo)", "ωB97M-V": 79.0, "PBE0-D3(BJ)": 78.4, "r²SCAN-D4": 81.1, "ωB97M(2)": 81.2, "CCSD(T)": 80.6}, {"member": "Y(OiPr)3 (X = OiPr, isopropoxo)", "ωB97M-V": 79.6, "PBE0-D3(BJ)": 78.7, "r²SCAN-D4": 81.1, "ωB97M(2)": 82.4, "CCSD(T)": 82.2}, {"member": "Y(OtBu)3 (X = OtBu, tert-butoxo)", "ωB97M-V": 80.8, "PBE0-D3(BJ)": 80.0, "r²SCAN-D4": 81.8, "ωB97M(2)": 84.2, "CCSD(T)": 84.3}, {"member": "Y(iPr-fmd)3 (X = iPr-fmd, N,N'-diisopropylformamidinato)", "ωB97M-V": 128.1, "PBE0-D3(BJ)": 120.8, "r²SCAN-D4": 117.9, "ωB97M(2)": 129.1}], "agreement": {"margin": 4.0, "all methods": {"on_each_member's_sign": {"agree": 15, "disagree": 0, "too_close_to_tell": 2}, "on_each_pair's_order": {"agree": 114, "disagree": 2, "too_close_to_tell": 20}}, "PBE0-D3(BJ) against ωB97M-V": {"on_each_member's_sign": {"agree": 15, "disagree": 0, "too_close_to_tell": 2}, "on_each_pair's_order": {"agree": 122, "disagree": 0, "too_close_to_tell": 14}, "mean_difference": 0.171, "mean_absolute_difference_as_percent_of_the_mean_size": 3.5, "mean_absolute_difference_in_changes_between_members_as_percent_of_their_mean_size": 5.3}, "r²SCAN-D4 against ωB97M-V": {"on_each_member's_sign": {"agree": 15, "disagree": 0, "too_close_to_tell": 2}, "on_each_pair's_order": {"agree": 114, "disagree": 2, "too_close_to_tell": 20}, "mean_difference": -0.665, "mean_absolute_difference_as_percent_of_the_mean_size": 5.2, "mean_absolute_difference_in_changes_between_members_as_percent_of_their_mean_size": 7.2}, "ωB97M(2) against ωB97M-V": {"on_each_member's_sign": {"agree": 15, "disagree": 0, "too_close_to_tell": 2}, "on_each_pair's_order": {"agree": 123, "disagree": 0, "too_close_to_tell": 13}, "mean_difference": 1.65, "mean_absolute_difference_as_percent_of_the_mean_size": 2.9, "mean_absolute_difference_in_changes_between_members_as_percent_of_their_mean_size": 3.5}, "CCSD(T) against ωB97M-V": {"on_each_member's_sign": {"agree": 13, "disagree": 0, "too_close_to_tell": 2}, "on_each_pair's_order": {"agree": 91, "disagree": 0, "too_close_to_tell": 14}, "mean_difference": 0.46, "mean_absolute_difference_as_percent_of_the_mean_size": 3.8, "mean_absolute_difference_in_changes_between_members_as_percent_of_their_mean_size": 5.0}}}, {"quantity": "the saddle point's enthalpy over the separate reactants at 298 K, in kJ/mol", "methods_and_checks": ["Single points, in Gaussian bases, on PBE0-D3(BJ) structures, with shared vibrational and spin–orbit terms. CCSD(T) is in a triple-zeta basis, with MP2's correction to quadruple zeta. A member may never have been made. The check that follows covers only the members that are marked as within it. A check on 9 measured activation energies (of β-hydride elimination from alkyls of B, Al and Ga, and of the decay of SiH4, Si2H6 and GeH4) missed its marks, as only 5 gave a saddle in PBE0. With ωB97M-V added for such saddles, 9 of the same cases give one, and ωB97M-V is off by a mean of 10 kJ/mol (6.3%), and most on Si2H6, whose saddle lies under its products. Its changes between like molecules are 83% off, and too few are clear for a verdict. Any complex of the two reactants isn't calculated here. Where a Lewis acid meets a base such as NH3 or H2O, the barrier from their complex can be higher by 100 kJ/mol or more."], "members": [{"member": "YCp3 (X = Cp)", "note": "In enthalpy the saddle lies below the separate products, so parting those takes more than this barrier.", "ωB97M-V": 68.8, "PBE0-D3(BJ)": 54.9, "r²SCAN-D4": 46.2, "ωB97M(2)": 70.9, "CCSD(T)": 66.8}, {"member": "Y(MeCp)3 (X = MeCp, methylcyclopentadienyl)", "note": "In enthalpy the saddle lies below the separate products, so parting those takes more than this barrier.", "ωB97M-V": 61.0, "PBE0-D3(BJ)": 48.1, "r²SCAN-D4": 37.2, "ωB97M(2)": 63.3}, {"member": "Y(EtCp)3 (X = EtCp, ethylcyclopentadienyl)", "note": "In enthalpy the saddle lies below the separate products, so parting those takes more than this barrier.", "ωB97M-V": 61.1, "PBE0-D3(BJ)": 47.5, "r²SCAN-D4": 38.2, "ωB97M(2)": 64.8}, {"member": "YH3 (X = H)", "note": "The saddle lies below the separate reactants, which first bind to each other.", "ωB97M-V": -72.4, "PBE0-D3(BJ)": -87.6, "r²SCAN-D4": -96.2, "ωB97M(2)": -75.2, "CCSD(T)": -76.1}, {"member": "YMe3 (X = Me)", "note": "The saddle lies below the separate reactants, which first bind to each other.", "ωB97M-V": -61.1, "PBE0-D3(BJ)": -71.3, "r²SCAN-D4": -75.3, "ωB97M(2)": -62.6, "CCSD(T)": -64.4}, {"member": "Y(NMe2)3 (X = NMe2, dimethylamido)", "note": "The saddle lies below the separate reactants, which first bind to each other. In enthalpy the saddle lies below the separate products, so parting those takes more than this barrier.", "ωB97M-V": -55.8, "PBE0-D3(BJ)": -63.9, "r²SCAN-D4": -64.6, "ωB97M(2)": -55.3, "CCSD(T)": -57.9}, {"member": "Y(NEtMe)3 (X = NEtMe, ethylmethylamido)", "note": "The saddle lies below the separate reactants, which first bind to each other. In enthalpy the saddle lies below the separate products, so parting those takes more than this barrier.", "ωB97M-V": -59.7, "PBE0-D3(BJ)": -66.5, "r²SCAN-D4": -65.2, "ωB97M(2)": -58.9, "CCSD(T)": -61.9}, {"member": "Y(NEt2)3 (X = NEt2, diethylamido)", "note": "The saddle lies below the separate reactants, which first bind to each other. In enthalpy the saddle lies below the separate products, so parting those takes more than this barrier.", "ωB97M-V": -52.0, "PBE0-D3(BJ)": -59.6, "r²SCAN-D4": -58.3, "ωB97M(2)": -51.9}, {"member": "Y(OMe)3 (X = OMe, methoxo)", "note": "PBE0-D3(BJ) gave no saddle here that could be followed down to both sides, so for this barrier the structures and vibrations of the saddle and the reactants are ωB97M-V's. The saddle lies below the separate reactants, which first bind to each other. In enthalpy the saddle lies below the separate products, so parting those takes more than this barrier.", "ωB97M-V": -26.3, "PBE0-D3(BJ)": -31.9, "r²SCAN-D4": -32.5, "ωB97M(2)": -25.8, "CCSD(T)": -30.1}, {"member": "Y(OEt)3 (X = OEt, ethoxo)", "note": "The saddle lies below the separate reactants, which first bind to each other. In enthalpy the saddle lies below the separate products, so parting those takes more than this barrier.", "ωB97M-V": -26.9, "PBE0-D3(BJ)": -32.7, "r²SCAN-D4": -32.3, "ωB97M(2)": -25.9, "CCSD(T)": -30.1}, {"member": "Y(OiPr)3 (X = OiPr, isopropoxo)", "note": "The saddle lies below the separate reactants, which first bind to each other. In enthalpy the saddle lies below the separate products, so parting those takes more than this barrier.", "ωB97M-V": -30.2, "PBE0-D3(BJ)": -36.2, "r²SCAN-D4": -36.0, "ωB97M(2)": -28.5, "CCSD(T)": -32.5}, {"member": "Y(OtBu)3 (X = OtBu, tert-butoxo)", "note": "The saddle lies below the separate reactants, which first bind to each other. In enthalpy the saddle lies below the separate products, so parting those takes more than this barrier.", "ωB97M-V": -31.9, "PBE0-D3(BJ)": -38.0, "r²SCAN-D4": -37.8, "ωB97M(2)": -29.6}, {"member": "Y(iPr-fmd)3 (X = iPr-fmd, N,N'-diisopropylformamidinato)", "note": "In enthalpy the saddle lies below the separate products, so parting those takes more than this barrier.", "ωB97M-V": 5.6, "PBE0-D3(BJ)": -3.9, "r²SCAN-D4": -8.0, "ωB97M(2)": 9.1}], "agreement": {"margin": 4.0, "all methods": {"on_each_member's_sign": {"agree": 12, "disagree": 1}, "on_each_pair's_order": {"agree": 68, "disagree": 0, "too_close_to_tell": 10}}, "PBE0-D3(BJ) against ωB97M-V": {"on_each_member's_sign": {"agree": 12, "disagree": 0, "too_close_to_tell": 1}, "on_each_pair's_order": {"agree": 70, "disagree": 0, "too_close_to_tell": 8}, "mean_difference": -9.33, "mean_absolute_difference_as_percent_of_the_mean_size": 19.8, "mean_absolute_difference_in_changes_between_members_as_percent_of_their_mean_size": 7.2}, "r²SCAN-D4 against ωB97M-V": {"on_each_member's_sign": {"agree": 12, "disagree": 1}, "on_each_pair's_order": {"agree": 70, "disagree": 0, "too_close_to_tell": 8}, "mean_difference": -12.7, "mean_absolute_difference_as_percent_of_the_mean_size": 26.9, "mean_absolute_difference_in_changes_between_members_as_percent_of_their_mean_size": 15.8}, "ωB97M(2) against ωB97M-V": {"on_each_member's_sign": {"agree": 13, "disagree": 0}, "on_each_pair's_order": {"agree": 68, "disagree": 0, "too_close_to_tell": 10}, "mean_difference": 1.09, "mean_absolute_difference_as_percent_of_the_mean_size": 3.7, "mean_absolute_difference_in_changes_between_members_as_percent_of_their_mean_size": 3.8}, "CCSD(T) against ωB97M-V": {"on_each_member's_sign": {"agree": 8, "disagree": 0}, "on_each_pair's_order": {"agree": 23, "disagree": 0, "too_close_to_tell": 5}, "mean_difference": -2.82, "mean_absolute_difference_as_percent_of_the_mean_size": 5.6, "mean_absolute_difference_in_changes_between_members_as_percent_of_their_mean_size": 1.9}}}]}